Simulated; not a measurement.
{"material": "amorphous La₂O₃", "defect": "Sr in place of La", "method": "These results are calculated by density functional theory, in the hybrid HSE06 unless a key names another functional. The film is modelled by 6 periodic cells, with no surface, which were chosen from 9 for a low energy and a wide gap. First the learned potential PET-MAD-S 1.6 quenched them from the melt at about 400 K/ps, with springs to keep hot anions from pairing. r²SCAN then aged each by keeping whichever of over 100 local disturbances lowered it, and r²SCAN+rVV10 relaxed it to zero stress. Plain r²SCAN then relaxed its atoms once more. Each site is a random La atom of a cell. The film only relaxes about the defect, and isn't melted or annealed with it, so an impurity that was there during growth may be bonded otherwise. Our plane-wave PAW DFT code relaxed each charge at fixed volume and spin, first in r²SCAN (500 eV) from distorted starts and from the neighbouring charges' structures, and then in HSE06 (450 eV) from the best of those, at Γ. Spin–orbit coupling and zero-point motion are left out. Charged cells have Kumagai and Oba's correction, and vertical levels that of Gake et al., both in our own code, with the film's dielectric constants from perturbation theory in r²SCAN, at Γ in one to three of its cells.", "known_error": "In our tests, mostly on vacancies, H and main-group guests in oxides and nitrides, a site's thermodynamic level in HSE06 moved by 0.05 eV in VASP at the same structures (root mean square), by 0.2 in a cell four times as large, and by 0.2 with 60% more starts, which moved a mean of six sites by 0.1. Most hardly moved, and a few by 1 eV or more. Those starts moved HSE06's vertical levels by 0.4 eV, and formation energies in both HSE06 and r²SCAN by 0.2, apart from two sites in Si₃N₄. Where we compared them, HSE06's gaps of such cells lay from about 1.5 eV under measured ones (SiO₂ and AlN) to about 1 over (Nb₂O₅), so whether a level near an edge is in a real film's gap isn't settled.", "check_against_measurements": "In HSE06, eleven vertical levels in amorphous oxides were 0.9 eV from measured absorption, photoemission and detrapping energies (root mean square), which misses our bar of 0.6, though an absorption also has the attraction that these leave out. The error in a change was 1.2 eV, against 2.1 for predicting none. HSE06's thermodynamic levels in two silicate glasses failed against redox potentials in melts: under 80% of pairs were in order, and changes were worse than predicting none. A melt compensates each charge and these cells don't, and the errors follow the defect's charge, by about 1 eV for each unit.", "definitions": "A level is the Fermi level at which two relaxed charges are equal in energy, whatever barrier lies between them. A vertical level keeps the atoms of its first charge, and has no attraction between electron and hole. Each method's edges are its own highest filled and lowest empty levels of the same cell with nothing added. They can be tail states, and they and the film's own traps can lie on the miscoordinated atoms that a fast quench leaves. U is the level at which a charge gains an electron less that at which it loses one. It is given only at sites where every carrier is on or beside the defect, and the spin on the Sr changes in both steps with no bond between anions made or broken, so its mean needn't be the difference of the mean levels. A carrier counts as spread if under about half of it lies in a sphere of 15 atoms' volume. So small a cell can't hold a shallow, hydrogen-like state. A state with no unpaired electron is spin-restricted. Each method has its own state of each charge, which is the lowest that it found, except that one with a spread carrier has to be 0.7 eV lower to count, and one with a carrier trapped elsewhere 0.5 eV. Charges that weren't tried can be lower, as the film itself can trap further carriers. A bond is any contact within 0.45 Å of the covalent radii's sum that no third atom bridges at over 80°. Formation energies have the Fermi level at the method's own valence edge, and exchange atoms with fcc Sr and double hcp La. They leave out what the glass itself gained, where undoing the defect shows a gain. If the Sr held all the change, its formal valence would be the charge plus 3.", "charges_tried": ["0", "−1"], "sites": 6, "levels": [{"charges": "0/−1", "above_valence_edge_in_hse06_ev": {"mean": 0.81, "standard_deviation": 0.18, "sites": 6}, "below_conduction_edge_in_hse06_ev": {"mean": 3.95, "standard_deviation": 0.26, "sites": 6}, "above_valence_edge_by_site_in_hse06_ev": [0.58, 0.71, 1.0, 0.87, 1.01, 0.68], "above_valence_edge_where_all_carriers_are_on_or_beside_the_defect_in_hse06_ev": {"mean": 0.77, "standard_deviation": 0.16, "sites": 5}, "above_valence_edge_in_r2scan_ev": {"mean": 0.1, "standard_deviation": 0.1, "sites": 6}, "notes_on_hse06": ["At 5 of the 6 sites the spin changes on the atoms beside the Sr, and hardly on the Sr itself.", "At 1 of the 6 sites a carrier lies mainly on the film's atoms beyond the defect's first neighbours at charge 0, in a trap that the film has anyway or that the defect made."]}], "vertical_levels": [{"from_charge": "0", "to_charge": "−1", "above_valence_edge_in_hse06_ev": {"mean": 2.46, "standard_deviation": 0.17, "sites": 5}, "below_conduction_edge_in_hse06_ev": {"mean": 2.31, "standard_deviation": 0.26, "sites": 5}, "above_valence_edge_by_site_in_hse06_ev": [2.28, 2.33, 2.68, 2.59, null, 2.45], "notes_on_hse06": ["At 1 of the 6 sites there is no value, as a carrier lay away from the defect, the orbital nearest the gap wasn't the defect's, the changed state wasn't found on it, or a calculation failed. The mean leaves such sites out."]}, {"from_charge": "−1", "to_charge": "0", "above_valence_edge_in_hse06_ev": {"mean": -0.15, "sites": 1}, "below_conduction_edge_in_hse06_ev": {"mean": 4.82, "sites": 1}, "above_valence_edge_by_site_in_hse06_ev": [null, null, -0.15, null, null, null], "notes_on_hse06": ["At 5 of the 6 sites there is no value, as a carrier lay away from the defect, the orbital nearest the gap wasn't the defect's, the changed state wasn't found on it, or a calculation failed. The mean leaves such sites out.", "At 1 of the 6 sites it lies within the valence band."]}], "states_in_hse06": [{"charge": "0", "sites_by_where_its_carriers_lie": {"on or beside the defect": 5, "some trapped elsewhere in the film": 1}, "sites_where_it_is_the_lowest_of_the_charges_tried_somewhere_in_the_gap": 6, "sites_by_unpaired_electrons": {"1": 6}, "sites_by_element_with_most_spin": {"O": 6}, "the_guests_spin_and_bonds_are_of": "the 5 of these sites with no carrier elsewhere", "spin_on_the_added_Sr_where_the_state_has_unpaired_electrons": {"mean": 0.0, "standard_deviation": 0.01, "sites": 5}, "bonds_of_the_added_Sr": {"O": {"mean_number": 6.4, "mean_length_angstrom": 2.56}}, "formation_energy_in_r2scan_ev": {"mean": 3.66, "standard_deviation": 0.17, "sites": 6}}, {"charge": "−1", "sites_where_it_is_the_lowest_of_the_charges_tried_somewhere_in_the_gap": 6, "sites_by_unpaired_electrons": {"0": 6}, "bonds_of_the_added_Sr": {"O": {"mean_number": 5.3, "mean_length_angstrom": 2.51}}, "formation_energy_in_r2scan_ev": {"mean": 3.76, "standard_deviation": 0.16, "sites": 6}}], "film": {"cells": 6, "atoms_in_a_cell": {"La": 42, "O": 63}, "atoms_of_all_its_cells_by_number_of_bonds_in_r2scan": {"La": {"5": 21, "6": 139, "7": 86, "8": 6}, "O": {"3": 15, "4": 277, "5": 82, "6": 4}}, "density_in_r2scan_rvv10_g_per_cm3": 6.2, "static_dielectric_constant_in_r2scan": 27.33, "electronic_dielectric_constant_in_r2scan": 4.31, "gap_in_hse06_ev": 4.76, "gap_in_r2scan_ev": 3.74, "cells_found_to_trap_one_hole_stably_with_nothing_added_in_hse06": "6 of 6", "level_of_that_hole_above_valence_edge_in_hse06_ev": {"mean": 0.87, "standard_deviation": 0.08, "sites": 6}, "cells_found_to_trap_one_electron_stably_with_nothing_added_in_hse06": "6 of 6", "level_of_that_electron_above_valence_edge_in_hse06_ev": {"mean": 4.09, "standard_deviation": 0.18, "sites": 6}}, "run_times": ["a batch of r²SCAN relaxations in our DFT code, 56 runs (105 atoms): 15 to 806 s each on 16 vCPUs (AMD EPYC, Intel Xeon).", "a batch of HSE06 relaxations in our DFT code, 29 runs (105 atoms): 44 to 1,428 s each on 16 vCPUs (AMD EPYC).", "a batch of HSE06 single points in our DFT code, 5 runs (105 atoms): 46 to 197 s each on 16 vCPUs (AMD EPYC)."]}